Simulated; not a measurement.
{"material": "AlN with Sc on 41.7% of the cation sites, as a (0001) film at -2% biaxial strain", "wanted": "its permittivity, stiffness and piezoelectric constants", "series": ["AlN with n Sc on cation sites, in a cell of 48 formula units, as a film at -2% strain: the number n changes", "AlN with 20 Sc on cation sites, in a cell of 48 formula units, as a film: the strain changes"], "method": "Plane-wave PAW DFT in our DFT code, at 0 K, in a neutral periodic cell of 48 formula units, Al28Sc20N48, with a smooth cutoff centred at 570 eV (510 in HSE06). Structures were searched with the learned potential PET-MAD, and relaxed on the forces of r²SCAN+rVV10. The cations are in one fixed quasi-random arrangement. The film is a bulk cell with no surfaces, whose plane is held at this strain from the same composition's stress-free wurtzite phase (positive is tensile). Its height is free. Values in r²SCAN, PBEsol and LDA are each relaxed again in that functional, on its own lattice. Gaps are between the last filled and the first empty level on four k-points that include Γ, after a search for lower electronic states, and HSE06's are on the r²SCAN+rVV10 structures. Optical permittivities and Born charges are by perturbation theory, on k-points that our DFT code refines. The ions' harmonic response, the stiffness and the Berry phases are by finite differences on the k-point (¼, ¼, ¼).", "definitions": "Permittivities are relative and at fixed strain, stiffnesses are at fixed field, and piezoelectric constants are the proper ones. All are those of one domain, with no part from moving walls, hopping defects or a change of phase. Axis 3 is c, from a cation to the anion that it bonds along c, and the tensors are averaged about it. d33f = e33/C33 and e31f = e31 − e33·C13/C33 are a clamped film's, kt² = e33²/(e33² + ε₀·ε33·C33), and the sound speed is the longitudinal one at open circuit. Stiffnesses are the slopes of the stress in the strained state, and C13 is that of σ3. The effective polar frequency is that at which one vibration with all the Born charges' strength would give the ions' part of the permittivity. The shifts are means along axis 3, for a field or a strain along it, and linearity is tested only there. Coordinations are Hoppe's effective ones.", "known_errors": ["Mean errors of r²SCAN+rVV10 against measurements at room temperature, with marks that were set beforehand: undoped wurtzites' stiffness, 5% on 15 values (mark 10%); undoped wurtzites' piezoelectric constants, 17% on 6 values (mark 20%); undoped wurtzites' static permittivity, 8% on 5 values (mark 15%); AlScN's stiffness, 5% on 14 values (mark 10%) and 8% on 6 changes with doping (mark 50%); AlScN's piezoelectric constants e, 10% on 11 values (mark 20%) and 22% on 2 changes with doping (mark 50%); AlScN's piezoelectric constants d, 13% on 7 values (mark 30%); d33 in wurtzite alloys other than AlScN, 57% on 4 values (mark 30%), which misses; their gain in d33, 37% on 6 changes with doping (mark 50%); AlN alloys' coupling, 36% on 7 values (mark 30%) and 65% on 2 changes with doping (mark 50%), which misses; AlN alloys' sound speed, 6% on 5 values (mark 7%) and 20% on 3 changes with doping (mark 50%); AlN alloys' static permittivity, 19% on 8 values (mark 20%); wurtzites' optical permittivity, 12% on 11 values (mark 10%) and 37% on 5 changes with doping (mark 50%), which misses.", "For AlN and its alloys alone, the sizes were off by these amounts: static permittivity −35 to +15% (9 values); constants e −13 to +24% (14 values); constants d −22 to +28% (9 values); coupling −4 to +94% (7 values); stiffness −16 to +14% (19 values); optical permittivity −6 to −3% (3 values).", "Most alloys' measured values are films' or resonators', and laboratories differ by up to about half, so that error may not all be the method's. Strained films, GaN's piezoelectric constants and hosts other than AlN, GaN and ZnO weren't checked against measurements.", "Against denser k-meshes, in three alloys, the semilocal permittivities, stiffnesses and e33 moved by 0.2% at most, and the shears' e by under 2%.", "In 8 polar cells VASP, along our DFT code's patterns of shifts, differed on average by 12.6% in the ions' part of ε33, 1.2% in e33 and 0.3% in C33.", "In 12 nitride alloys, the standard deviation between two or three quasi-random arrangements was 0 to 8% in e33, 1 to 12% in d33f and 0 to 5% in ε33."], "phases": {"wurtzite": {"static_permittivity_33": {"r²SCAN+rVV10": 12.31, "r²SCAN": 12.26, "PBEsol": 13.27, "LDA": 13.27}, "static_permittivity_11": {"r²SCAN+rVV10": 9.6, "r²SCAN": 9.64, "PBEsol": 10.18, "LDA": 10.01}, "optical_permittivity_33": {"r²SCAN+rVV10": 5.34, "r²SCAN": 5.31, "PBEsol": 5.85, "LDA": 5.82}, "optical_permittivity_11": {"r²SCAN+rVV10": 5.12, "r²SCAN": 5.1, "PBEsol": 5.56, "LDA": 5.54}, "e33_C_per_m2": {"r²SCAN+rVV10": 2.01, "r²SCAN": 1.87, "PBEsol": 2.18, "LDA": 2.43}, "e31_C_per_m2": {"r²SCAN+rVV10": -0.77, "r²SCAN": -0.75, "PBEsol": -0.79, "LDA": -0.83}, "e15_C_per_m2": {"r²SCAN+rVV10": -0.36, "r²SCAN": -0.35, "PBEsol": -0.34, "LDA": -0.34}, "d33f_pm_per_V": {"r²SCAN+rVV10": 8.83, "r²SCAN": 7.99, "PBEsol": 10.81, "LDA": 12.44}, "e31f_C_per_m2": {"r²SCAN+rVV10": -2.02, "r²SCAN": -1.85, "PBEsol": -2.28, "LDA": -2.67}, "thickness_coupling_kt2_percent": {"r²SCAN+rVV10": 14.0, "r²SCAN": 12.1, "PBEsol": 16.7, "LDA": 20.5}, "C33_GPa": {"r²SCAN+rVV10": 227, "r²SCAN": 234, "PBEsol": 201, "LDA": 196}, "C11_GPa": {"r²SCAN+rVV10": 311, "r²SCAN": 311, "PBEsol": 294, "LDA": 306}, "C12_GPa": {"r²SCAN+rVV10": 160, "r²SCAN": 157, "PBEsol": 156, "LDA": 166}, "C13_GPa": {"r²SCAN+rVV10": 141, "r²SCAN": 138, "PBEsol": 139, "LDA": 148}, "C44_GPa": {"r²SCAN+rVV10": 85, "r²SCAN": 84, "PBEsol": 81, "LDA": 87}, "sound_speed_along_c_km_per_s": {"r²SCAN+rVV10": 8.75, "r²SCAN": 8.8, "PBEsol": 8.37, "LDA": 8.35}, "gap_eV": {"r²SCAN+rVV10": 3.79, "r²SCAN": 3.81, "PBEsol": 3.36, "LDA": 3.32, "HSE06": 4.72}, "lattice_constants_A": {"r²SCAN+rVV10": [3.242, 5.123], "r²SCAN": [3.241, 5.145], "PBEsol": [3.252, 5.095], "LDA": [3.236, 5.024]}, "what_explains_them_in_r²SCAN+rVV10": {"c_over_a": 1.58, "mean_u": 0.3876, "least_and_most_buckling_of_a_column_A": [0.4, 0.69], "volume_per_cation_site_A3": 23.31, "density_g_per_cm3": 3.453, "by_element": {"Al": {"coordination": 4.0, "bond_A": 1.901, "bader_charge_e": 2.49, "born_charge_11_33_e": [2.65, 2.77], "shift_against_N_pm_per_MV_per_cm": 0.25, "shift_against_N_pm_per_percent_of_strain": 0.81}, "Sc": {"coordination": 4.0, "bond_A": 2.061, "bader_charge_e": 1.87, "born_charge_11_33_e": [3.03, 3.16], "shift_against_N_pm_per_MV_per_cm": 0.37, "shift_against_N_pm_per_percent_of_strain": 2.0}, "N": {"coordination": 3.8, "bond_A": 1.95, "bader_charge_e": -2.23, "born_charge_11_33_e": [-2.81, -2.93]}}, "mean_stress_in_the_plane_GPa": -5.2, "effective_polar_frequency_11_33_per_cm": [616, 515], "ions'_part_of_the_permittivity_33": {"linear": 6.98, "between fields of ±1 MV/cm": 6.96}, "with_the_ions_clamped": {"e33_C_per_m2": -0.66, "C33_GPa": 364}, "ions'_part_of_e33_C_per_m2": {"linear": 2.66, "between strains of ±0.5%": 2.67}}}}, "changes": {"from": "AlN with Sc on 41.7% of the cation sites, as a (0001) film at 0% biaxial strain", "the wurtzite phase's static permittivity along c": {"r²SCAN+rVV10": -1.76, "r²SCAN": -1.61, "PBEsol": -2.16, "LDA": -2.48, "methods_agree_on_the_sign": "yes"}, "the wurtzite phase's e33, in C/m²": {"r²SCAN+rVV10": -0.87, "r²SCAN": -0.83, "PBEsol": -0.99, "LDA": -1.1, "methods_agree_on_the_sign": "yes"}, "the wurtzite phase's d33 with its plane clamped, in pm/V": {"r²SCAN+rVV10": -8.31, "r²SCAN": -7.37, "PBEsol": -11.59, "LDA": -13.58, "methods_agree_on_the_sign": "yes"}, "the wurtzite phase's thickness coupling kt², in %": {"r²SCAN+rVV10": -14.4, "r²SCAN": -13.1, "PBEsol": -17.5, "LDA": -19.2, "methods_agree_on_the_sign": "yes"}, "the wurtzite phase's C33, in GPa": {"r²SCAN+rVV10": 59, "r²SCAN": 58, "PBEsol": 59, "LDA": 60, "methods_agree_on_the_sign": "yes"}}, "r²SCAN+rVV10_structure_of_the_wurtzite_phase": {"cell_A": [[9.725, 0.0, 0.0], [0.0, 11.23, 0.0], [0.0, 0.0, 10.246]], "fractional_positions": {"Al": "0.9984 0.0049 0.9955; 0.1646 0.2430 0.9959; 0.9930 0.0053 0.5057; 0.1539 0.2520 0.5064; 0.9950 0.1673 0.7521; 0.1577 0.4120 0.7503; 0.9957 0.6699 0.2598; 0.1587 0.9215 0.2551; 0.9914 0.4964 0.5103; 0.9941 0.6677 0.7451; 0.1598 0.9200 0.7494; 0.3331 0.1706 0.2591; 0.5048 0.4108 0.2601; 0.5098 0.2489 0.5024; 0.5032 0.7512 0.9988; 0.5085 0.9212 0.2542; 0.5050 0.9140 0.7498; 0.8341 0.2504 0.9913; 0.6759 0.0011 0.5068; 0.8347 0.2498 0.5121; 0.6741 0.1637 0.7470; 0.8323 0.4156 0.7494; 0.6640 0.4971 0.9971; 0.8379 0.9131 0.2564; 0.6784 0.4990 0.5063; 0.8331 0.7481 0.5045; 0.6737 0.6674 0.7543; 0.8389 0.9178 0.7450", "Sc": "0.0015 0.1605 0.2467; 0.1610 0.4118 0.2484; 0.9944 0.4965 0.9874; 0.1566 0.7580 0.0027; 0.1548 0.7558 0.4950; 0.3331 0.9987 0.0049; 0.5024 0.2512 0.9996; 0.3344 0.0035 0.4848; 0.3295 0.1632 0.7380; 0.5070 0.4166 0.7389; 0.3346 0.4957 0.0020; 0.3348 0.6729 0.2465; 0.3301 0.4925 0.4928; 0.5132 0.7533 0.5026; 0.3301 0.6715 0.7507; 0.6742 0.9979 0.9919; 0.6706 0.1635 0.2553; 0.8315 0.4182 0.2518; 0.8340 0.7532 0.9955; 0.6685 0.6659 0.2439", "N": "0.9971 0.9881 0.1822; 0.1776 0.2386 0.1814; 0.9934 0.1670 0.4523; 0.1442 0.4105 0.4493; 0.9988 0.0049 0.6907; 0.1483 0.2533 0.6900; 0.9983 0.1677 0.9413; 0.1653 0.4007 0.9372; 0.9983 0.5162 0.1890; 0.1531 0.7590 0.2119; 0.9844 0.6558 0.4463; 0.1471 0.9313 0.4364; 0.9967 0.5003 0.6999; 0.1497 0.7583 0.6993; 0.9981 0.6662 0.9264; 0.1560 0.9292 0.9340; 0.3348 0.0019 0.2193; 0.4922 0.2503 0.2057; 0.3302 0.1881 0.4499; 0.5215 0.4110 0.4496; 0.3339 0.9817 0.6918; 0.5143 0.2397 0.6869; 0.3261 0.1686 0.9385; 0.5083 0.4210 0.9370; 0.3444 0.4921 0.2125; 0.5033 0.7673 0.1854; 0.3350 0.6710 0.4508; 0.5207 0.9262 0.4373; 0.3180 0.4938 0.6973; 0.5163 0.7518 0.7024; 0.3377 0.6739 0.9588; 0.5020 0.9072 0.9336; 0.6750 0.9893 0.1961; 0.8359 0.2508 0.1759; 0.6747 0.1647 0.4583; 0.8341 0.4106 0.4576; 0.6713 0.9980 0.6954; 0.8342 0.2504 0.6974; 0.6774 0.1703 0.9325; 0.8175 0.4101 0.9351; 0.6534 0.4910 0.1824; 0.8448 0.7556 0.1988; 0.6817 0.6574 0.4454; 0.8360 0.9152 0.4475; 0.6837 0.5096 0.6901; 0.8329 0.7529 0.6936; 0.6582 0.6595 0.9437; 0.8493 0.9228 0.9270"}}, "run_times": ["one phase's search with PET-MAD, and its r²SCAN+rVV10 relaxations in our DFT code (96 atoms): 173 s on 4 vCPUs (AMD EPYC).", "one phase's search with PET-MAD, and its r²SCAN+rVV10 relaxations in our DFT code (96 atoms): 137 s on 8 vCPUs (AMD EPYC).", "one phase's r²SCAN+rVV10 relaxations in our DFT code as a clamped film, with starts and steps from PET-MAD (96 atoms): 202 s on 4 vCPUs (AMD EPYC).", "r²SCAN+rVV10 relaxations and responses to fields and strains, for 1 phase, in our DFT code (96 atoms): 866 s on 8 vCPUs (AMD EPYC).", "the phases relaxed again in r²SCAN, in our DFT code, with steps from PET-MAD (96 atoms): 87 s on 4 vCPUs (AMD EPYC).", "r²SCAN relaxations and responses to fields and strains, for 1 phase, in our DFT code (96 atoms): 605 s on 8 vCPUs (AMD EPYC).", "the phases relaxed again in PBEsol, in our DFT code, with steps from PET-MAD (96 atoms): 91 s on 4 vCPUs (AMD EPYC).", "PBEsol relaxations and responses to fields and strains, for 1 phase, in our DFT code (96 atoms): 394 s on 8 vCPUs (AMD EPYC).", "the phases relaxed again in LDA, in our DFT code, with steps from PET-MAD (96 atoms): 152 s on 4 vCPUs (AMD EPYC).", "LDA relaxations and responses to fields and strains, for 1 phase, in our DFT code (96 atoms): 434 s on 8 vCPUs (AMD EPYC).", "HSE06 single points in our DFT code, with a search for lower electronic states (96 atoms): 15 s on one H200."]}